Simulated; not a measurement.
{"material": "amorphous Hf₅₂Al₃₁Si₁₇ oxide", "nominal_atomic_percent": {"Al": 10.9, "Hf": 18.28, "O": 64.85, "Si": 5.98}, "how_its_cells_were_made": "The learned potential PET-MAD-S 1.6 cooled 6 melts of about 99 atoms (starting temperature 3900 to 4500 K) at 86 to 99 K/ps, with its pressure corrected to DFT's, to 45% of their starting temperature, and then to 300 K in a few ps. VASP, in r²SCAN+rVV10 without spin, then relaxed each glass's atoms and volume at 0 K. Springs kept the hot anions from pairing. So fast a quench leaves more disorder than a real glass has, and the composition may really crystallise or unmix.", "cells": 6, "density": {"method": "The volume that VASP's r²SCAN+rVV10 gave after the learned potential's quench.", "known_error": "It was 4% from the measured density (root mean square) in 45 oxide glasses and dense films.", "g_per_cm3": 6.66}, "thermal_conductivity": {"method": "Calculated by the harmonic theory of Allen and Feldman, in r²SCAN+rVV10 without spin, by our plane-wave PAW DFT code. That relaxed each cell's atoms again at its volume, to 0.003 eV/Å, and found its force constants by perturbation theory, at 500 eV and Γ. They were interpolated to 4×4×4 wavevectors, with the long-ranged forces of the Born charges. A mode's diffusivity sums its couplings to the others by the heat flux, and we gave that sum's delta function a Gaussian's standard deviation of 1.3 to 1.4 meV, which is four spacings of the lower half of the modes. The modes have Bose–Einstein statistics, and the structure is frozen at every temperature. Anharmonicity, the long free paths of sound waves, any electrons' heat and a film's interfaces are left out.", "known_error": "It usually reads low, and it failed its check on films. For about 55 bulk oxide glasses at room temperature, it gave a median 0.8 of the measured value, and 0.65 to 1.1 for eight in ten. About a quarter of those were measured as diffusivities, which we multiplied by our own heat capacities. For 19 oxide and nitride films the median was 0.8 too, but that range was 0.5 to 1.6, and it predicted the changes between one laboratory's films no better than assuming none. In–Zn and In–Ga–Zn oxides read 0.45 to 0.75, and no oxide of Hf or Zr could be checked. Other temperatures are nearly unchecked, and the cold values can be much lower still, as Si₃N₄'s was at 100 K.", "numerical_tests": "In tests on three to fourteen oxide cells each, other k-points, a higher cutoff or HSE06 moved the value at 300 K by under 2%. Twice the atoms moved Al₂O₃'s by 2%, and SiO₂'s by −1 ± 8%. VASP's force constants, with our own sum, agreed within 3% in two cells.", "at_300_k_w_per_m_k": 0.794, "its_standard_error_over_the_cells": 0.02, "by_cell_at_300_k_w_per_m_k": {"1": 0.773, "2": 0.793, "3": 0.751, "4": 0.761, "5": 0.881, "6": 0.808}, "thermal_diffusivity_at_300_k_mm2_per_s": 0.328, "by_temperature_w_per_m_k": {"100 K": 0.361, "150 K": 0.517, "200 K": 0.638, "250 K": 0.728, "300 K": 0.794, "400 K": 0.88, "500 K": 0.93, "600 K": 0.96}}, "minimum_thermal_conductivity": {"method": "Cahill and Pohl's formula, for comparison, with the speeds of sound from Voigt's averages of VASP's r²SCAN+rVV10 elastic constants. For those a learned potential proposed how the ions follow a strain.", "known_error": "For about 75 oxides and nitrides, the value at 300 K was a median 1.0 times the measured one, and 0.7 to 1.6 for eight in ten. Such cells' Young's moduli average about a fifth under the measured ones, so the speeds are probably a tenth low.", "longitudinal_and_transverse_speeds_km_per_s": [5.42, 2.89], "at_300_k_w_per_m_k": 1.0, "at_high_temperature_w_per_m_k": 1.2}, "thermodynamics": {"method": "Our harmonic sums over the same r²SCAN+rVV10 modes of our DFT code, at constant volume.", "known_error": "They weren't checked against measurements. They leave out anharmonicity, expansion, the glass transition and the configurational entropy.", "heat_capacity_j_per_g_k": {"100 K": 0.137, "150 K": 0.213, "200 K": 0.276, "250 K": 0.326, "300 K": 0.364, "400 K": 0.417, "500 K": 0.448, "600 K": 0.468}, "vibrational_entropy_at_300_k_j_per_k_and_mole_of_atoms": 17.1, "zero_point_energy_mev_per_atom": 80.8}, "vibrations": {"method": "Our sums over the same harmonic r²SCAN+rVV10 modes and Allen–Feldman diffusivities of our DFT code, with the cells pooled. A participation ratio is 1 where all atoms share a mode's energy equally.", "known_error": "They weren't checked against measurements. In four cells of various glasses, VASP's wavenumbers agreed within about 5 cm⁻¹ (root mean square). So small a cell describes the lowest band poorly, and overstates a localised mode's participation ratio.", "columns": ["per cent of the modes", "their mean diffusivity in mm²/s", "per cent of the conductivity at 300 K", "their mean participation ratio at Γ", "per cent of the infrared intensity at Γ, by the Born charges of every cell"], "by_wavenumber_per_cm": {"0 to 100": [7.2, 0.58, 18.3, 0.18, 0.6], "100 to 200": [15.3, 0.351, 22.6, 0.27, 3.7], "200 to 300": [13.7, 0.297, 15.9, 0.39, 9.3], "300 to 400": [14.0, 0.315, 15.4, 0.39, 15.7], "400 to 500": [12.9, 0.304, 11.9, 0.37, 16.0], "500 to 600": [11.5, 0.273, 8.0, 0.33, 15.8], "600 to 700": [8.4, 0.256, 4.5, 0.26, 10.7], "700 to 800": [5.8, 0.185, 1.8, 0.17, 6.9], "800 to 900": [4.4, 0.134, 0.8, 0.1, 6.3], "900 to 1000": [3.9, 0.151, 0.6, 0.09, 8.1], "1000 to 1100": [2.3, 0.122, 0.2, 0.06, 5.1], "1100 to 1200": [0.5, 0.046, 0.0, 0.03, 1.4], "1200 to 1300": [0.1, 0.037, 0.0, 0.03, 0.2]}}, "dielectric_response": {"method": "Perturbation theory in r²SCAN+rVV10 by our DFT code, on a shifted 2×2×2 mesh, with the ions' part from the harmonic modes at Γ. One soft mode can dominate that part in a cell, so these are medians over every cell.", "known_error": "These weren't themselves checked against measurements. In 356 oxide cells both constants were a median 2% above those of a method in VASP, whose static constant erred by about 25% against measured oxides. That one was 1.6 to 1.8 times too high for five of nine films with much La or Zr, and only 0.4 to 0.6 of the four highest measured constants, those of Nb₂O₅, SrTa₂O₆, LaLuO₃ and a bismuth borate.", "electronic_dielectric_constant": 3.61, "static_dielectric_constant": 12.9, "mean_born_charges_e": {"Al": 2.96, "Hf": 4.76, "O": -2.16, "Si": 3.48}}, "run_times": ["r²SCAN+rVV10 relaxation, perturbation theory with a field and Allen–Feldman sums in our DFT code, 6 runs (97 to 102 atoms): 485 to 679 s each on 16 vCPUs (AMD EPYC)."]}